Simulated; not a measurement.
{"formula": "BaSrZnP2", "space_group": "Cmc2_1", "property": "band gap under pressure", "method": {"name": "r²SCAN+rVV10, from cells of slightly less and more volume with the shape and atoms relaxed, at 0 K", "program": "dft", "known_error": "In our tests of r²SCAN on nine mostly stiff crystals without moments, the gap's dE/d ln V was on average 1.0 eV from the measured one and its dE/dP 7 meV per GPa, though a soft crystal's error per GPa can be many times that."}, "caution": "The crystal's structure or ground state is in some doubt; see the notes after the results.", "structure": {"cell": {"a": 4.283, "b": 16.691, "c": 7.419}, "sites": [["Ba", "4a", 0, 0.2057, 0], ["Sr", "4a", 0, 0.0317, 0.3166], ["Zn", "4a", 0, 0.4109, 0.167], ["P", "4a", 0, 0.1582, 0.594], ["P", "4a", 0, 0.4436, 0.5218]], "relaxed_in": "r²SCAN+rVV10", "starting_structure": "a calculated one, made by putting other elements into a structure from the Materials Project or the Crystallography Open Database and relaxing it with the learned potential PET-OMat"}, "values": {"gap_slope_with_pressure_meV_per_GPa": -21.2, "gap_slope_with_log_volume_eV": 1.01, "least_direct_gap_slope_with_log_volume_eV": -2.14, "hydrostatic_bulk_modulus_GPa": 47.4}, "ground_state": {"method": "r²SCAN+rVV10", "program": "dft", "energy_above_hull_meV_per_atom": 0, "band_gap_eV": 0.9, "magnetic_order": "none"}, "notes_on_the_results": {"notes": ["With 2% less and more volume (steps of 0.02 in ln V), and the shape and atoms relaxed, the pressure changes by +1.00 and −0.89 GPa, which is a bulk modulus of 47.4 GPa. Each 1% of volume changes a by 0.22%, b by 0.20% and c by 0.58%.", "The r²SCAN+rVV10 gap changes by −23 meV when squeezed and by +17 meV when stretched, so dE/d ln V is 1.01 eV and dE/dP is −21.2 meV per GPa.", "The least direct gap changes by +39 meV when squeezed and by −47 meV when stretched, so its dE/d ln V is −2.14 eV and its dE/dP is 45.1 meV per GPa.", "The remaining notes are on the crystal's structure and ground state.", "At its size, the gap in r²SCAN+rVV10 is typically 20 to 40% too narrow, by our tests, and can be under half the real one."]}, "run_times": {"this_property": ["r²SCAN+rVV10 relaxation in a fixed cell, 8 runs (10 atoms, 160 k-points): from 15 s (3 steps) to 29 s (5 steps) on 16 vCPUs (AMD EPYC), summing to 2.9 min.", "r²SCAN+rVV10 single point with band energies, 3 runs (10 atoms, bands at 26 k-points): from 16 s (120 k-points) to 18 s (80 k-points) on 4 vCPUs (AMD EPYC), summing to 52 s.", "Together these used 49 vCPU-minutes."]}}